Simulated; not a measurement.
{"formula": "CaLaPuO6", "space_group": "P-31c", "property": "magnetic ground state among collinear orders", "method": {"name": "r²SCAN+U (U = 1 eV on Pu)", "program": "dft", "known_error": "Our tests don't give its error for the magnetic order of a compound of Np or Pu, and it can choose the wrong order, or give one to a crystal that really has none."}, "notes": ["The moments are spins alone, and a site's is that within a sphere whose radius is about 0.4 of its atom's shortest bond.", "The values with spin–orbit coupling rest on a further run, with no atom moved and the spins started along c. All the others leave it out. A small change in an actinide's spin doesn't show that the coupling matters little.", "The moments on plutonium are the spins alone, without the orbital moment, which opposes the spin and is usually as large or larger. The real moments on plutonium, and their order, may be quite different, or they may vanish.", "With spin–orbit coupling a gap in r²SCAN+U is usually too narrow, so it needn't be nearer the real one than the gap without."], "caution": "Some of these results are doubtful; see the notes after them.", "values": {"magnetic_order": "antiferromagnetic", "kind_of_order_is_decided_in_this_method": false, "net_moment_μB_per_formula_unit": 0.0, "site_moments_μB": {"Pu": [1.25, -1.25], "O": [0.08, -0.08]}, "with_spin_orbit": {"sizes_of_spin_moments_μB": {"Pu": 1.14}}, "without_it_on_the_same_k_points": {"sizes_of_spin_moments_μB": {"Pu": 1.25}}, "list_of_orders": [{"order": "the ground state's order (spins opposed in none of the Pu–Pu pairs at 5.75 Å and all at 5.92 Å)", "energy_meV_per_magnetic_atom": -0.5}, {"order": "spins opposed in 2/3 of the Pu–Pu pairs at 5.75 Å and 1/3 at 5.92 Å", "energy_meV_per_magnetic_atom": -0.4}, {"order": "spins opposed in none of the Pu–Pu pairs at 5.75 Å and half at 5.92 Å", "energy_meV_per_magnetic_atom": -0.3}, {"order": "parallel spins", "energy_meV_per_magnetic_atom": 0}]}, "structure": {"cell": {"a": 5.747, "c": 9.809}, "sites": [["Ca", "2c", "1/3", "2/3", 0.25], ["La", "2b", 0, 0, 0], ["Pu", "2d", "2/3", "1/3", 0.25], ["O", "12i", 0.0423, 0.3764, 0.6376]], "relaxed_in": "r²SCAN+U (U = 1 eV on Pu)", "starting_structure": "a calculated one from the Alexandria database"}, "ground_state": {"method": "r²SCAN+U", "program": "dft", "energy_above_hull_meV_per_atom": 71}, "notes_on_the_results": {"notes": ["By their coarse meshes of k-points, the list's energies can be several meV off.", "The lowest orders that were compared lie within 1 meV per magnetic atom of each other, so in this method the crystal would order only below about 10 K, if at all, unless other pairs of spins couple more strongly.", "The magnetic order is undecided, since the lowest states are too close to rank with confidence. One of them has a net moment of 1.0 μB per formula unit, and the values are for another. Spins are parallel out to 5.75 Å, and opposed in all of the Pu–Pu pairs at 5.92 Å and in all at 8.25 Å. The spins form alternating (001) layers, 4.9 Å apart.", "This is the lowest state found from seven collinear starts. The list's distances and energies, per Pu, are from rougher runs with fewer k-points, on the structure relaxed from parallel spins. With the full k-points, and relaxed only where that promised a gain, this state lies 0.5 meV per Pu below parallel spins. Relaxing this order promised next to no gain, so its structure is the one to which the parallel start relaxed. The gap depends on the order: in r²SCAN+U and on the same k-points, another state, with a net moment of 1.0 μB per formula unit, has a gap that is 0.06 eV narrower. The list leaves out further states, from 0.0 up.", "The electrons with a U may settle in several states, and this is the lowest that a search found in this cell."]}}